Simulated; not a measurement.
{"formula": "SrBeGe2O6", "space_group": "C2/c", "property": "spin–orbit splittings at the band edges", "method": {"name": "r²SCAN with spin–orbit coupling", "program": "dft", "known_error": "In our tests on 11 semiconductors with no atom heavier than tellurium, r²SCAN's split-off energies were typically 5% under the measured ones (in Carrier and Wei, arXiv:cond-mat/0403409), while its gaps are usually too narrow, and its spin splittings have had only one test against measurement (Sakano et al., arXiv:1205.3005)."}, "notes": ["The bands, and so the gap, were made self-consistent with spin–orbit coupling, with no atom moved.", "The crystal has an inversion, which with time reversal keeps every level twofold, so no band's spins are split.", "Coordinates of k are in the reciprocal axes of the conventional cell.", "The remaining notes are on the crystal's structure and ground state.", "The gap in r²SCAN is typically 20 to 30% too narrow, by our tests."], "structure": {"cell": {"a": 10.526, "b": 9.489, "c": 5.946, "beta": 117.74}, "sites": [["Sr", "4e", 0, 0.1505, 0.25], ["Be", "4e", 0, 0.8064, 0.25], ["Ge", "8f", 0.2032, 0.421, 0.1389], ["O", "8f", 0.0991, 0.2748, 0.0097], ["O", "8f", 0.1105, 0.0885, 0.7027], ["O", "8f", 0.1633, 0.4473, 0.4021]], "relaxed_in": "r²SCAN", "starting_structure": "a calculated one from the Alexandria database"}, "values": {"r²SCAN_gap_without_the_coupling_eV": 3.87, "r²SCAN_gap_with_the_coupling_eV": 3.87, "valence_top_at": "zone-boundary point k = (0, 1, 0)", "conduction_bottom_at": "Γ", "valence_spin_splitting_meV": 0, "valence_spin_splitting_coefficient_α_eV_Å": 0, "conduction_spin_splitting_meV": 0, "conduction_spin_splitting_coefficient_α_eV_Å": 0}, "ground_state": {"method": "r²SCAN", "program": "dft", "energy_above_hull_meV_per_atom": 59, "magnetic_order": "none"}, "notes_on_the_results": {"notes": ["Without the coupling, neither edge is a threefold level that lies clear of the other bands, so no split-off energy is given."]}, "run_times": {"this_property": ["r²SCAN+SOC single point with band energies (20 atoms, 36 k-points, with a search for the band edges over many further k-points): 21 s on 16 vCPUs (Intel Xeon)."]}}